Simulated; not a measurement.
{"formula": "CuCrTaS4", "space_group": "Imma", "property": "band gap", "method": {"name": "HSE06, without phonons or spin–orbit coupling", "program": "dft", "known_error": "In our tests HSE06 left no gap in two magnets that are measured to have one of about 1 eV or more."}, "notes": ["The calculation keeps the crystal's symmetry, so it could miss a gap that needs orbitals or charges to order, or atoms to pair.", "Spin–orbit coupling, which is left out, can open a gap in a partly filled 4d or 5d shell.", "The remaining notes are on the crystal's structure and ground state.", "A non-collinear magnetic order, of which none was calculated, may be lower.", "Without a U, r²SCAN can turn an insulating sulfide or selenide with moments into a metal, as r²SCAN did GaV₄S₈ in our tests, though most such metals had no gap in HSE06 either.", "r²SCAN can give a metal moments that are too large, or that the real one lacks, and can choose the wrong order."], "caution": "The crystal's structure or ground state is in some doubt; see the notes after the results.", "values": {"band_gap_eV": 0.0}, "structure": {"cell": {"a": 6.883, "b": 7.23, "c": 9.969}, "sites": [["Cu", "4e", 0, 0.25, 0.628], ["Cr", "4a", 0, 0, 0], ["Ta", "4c", 0.25, 0.25, 0.25], ["S", "8h", 0, 0.0046, 0.2436], ["S", "8i", 0.235, 0.25, 0.0038]], "relaxed_in": "r²SCAN", "starting_structure": "a calculated one from the Alexandria database"}, "ground_state": {"method": "r²SCAN", "program": "dft", "energy_above_hull_meV_per_atom": 46, "band_gap_eV": 0.0, "band_gap_with_spin_orbit_eV": 0.0, "magnetic_order": "antiferromagnetic", "kind_of_order_is_decided_in_this_method": false}, "notes_on_the_results": {"notes": ["The remaining notes are on the crystal's structure and ground state.", "The magnetic order is undecided, since the lowest states are too close to rank with confidence.", "In its magnetic order, a distortion strains the crystal by up to 0.2%, which is averaged out in the structure that is given."]}, "run_times": {"this_property": ["HSE06 single point with band energies, 2 runs (28 atoms, 32 k-points, bands at 6 k-points, spin-polarised): 12 to 13 min each on 32 vCPUs (AMD EPYC).", "PBEsol+U single point, 6 runs (28 atoms, 9 k-points, spin-polarised): 20 to 28 s each on 4 vCPUs (AMD EPYC), summing to 2.5 min.", "PBEsol+U search for the lowest filling of the orbitals (28 atoms, 9 k-points, spin-polarised, light settings): 8.1 min on 4 vCPUs (AMD EPYC).", "Together these used 14 vCPU-hours."]}}